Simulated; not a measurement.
{"formula": "Ca12Al14O33", "space_group": "I-4", "property": "band gap", "method": {"name": "HSE06, without phonons or spin–orbit coupling, but for the values that name the coupling", "program": "dft", "known_error": "In our tests on 150 semiconductors to which it gave 1 to 4 eV, HSE06 missed the measured gap by 0.3 eV on average, and was up to about 1 eV too narrow in ionic ones."}, "structure": {"cell": {"a": 12.002, "c": 11.903}, "sites": [["Ca", "4e", 0, 0, 0.3213], ["Ca", "4f", 0, 0.5, 0.5144], ["Ca", "8g", 0.1113, 0.2468, 0.1227], ["Ca", "8g", 0.1352, 0.7543, 0.6232], ["Al", "2a", 0, 0, 0], ["Al", "2c", 0, 0.5, 0.25], ["Al", "8g", 0.0165, 0.7692, 0.8567], ["Al", "8g", 0.0181, 0.7304, 0.3925], ["Al", "8g", 0.1259, 0.2504, 0.6256], ["O", "2b", 0, 0, 0.5], ["O", "8g", 0.0353, 0.192, 0.7232], ["O", "8g", 0.0373, 0.308, 0.5249], ["O", "8g", 0.058, 0.5972, 0.3411], ["O", "8g", 0.0594, 0.8932, 0.9207], ["O", "8g", 0.0675, 0.3181, 0.9364], ["O", "8g", 0.0691, 0.1938, 0.3068], ["O", "8g", 0.1473, 0.7114, 0.816], ["O", "8g", 0.1534, 0.7797, 0.4273]], "relaxed_in": "r²SCAN", "starting_structure": "a calculated one from the Alexandria database"}, "values": {"band_gap_eV": 3.17, "gap_type": "direct", "valence_top_at": "Γ", "conduction_bottom_at": "Γ", "least_direct_gap_eV": 3.17, "band_gap_with_spin_orbit_eV": 3.16}, "measured": ["Measured on Ca12Al14O33 (C12A7, I-43d): band gap 7.0 eV.", "Measured on Ca12Al14O33 (C12A7 cage structure, I-43d): optical gap 5.0 eV (approximate value)."], "ground_state": {"method": "r²SCAN", "program": "dft", "energy_above_hull_meV_per_atom": 17, "band_gap_eV": 2.26, "magnetic_order": "none"}, "notes_on_the_results": {"notes": ["The gap with spin–orbit coupling is HSE06's, less the 0.01 eV that the coupling takes from the gap in r²SCAN on this structure."]}, "run_times": {"this_property": ["HSE06 single point with band energies (59 atoms, 16 k-points, bands at 2 k-points): 68 s on 32 vCPUs (AMD EPYC).", "r²SCAN+SOC single point with band energies (59 atoms, 16 k-points, with a search for the band edges over many further k-points): 3.7 min on 16 vCPUs (AMD EPYC).", "Together these used 95 vCPU-minutes.", "Of these, the runs added for a study of the band edges with spin–orbit coupling (methods run: r²SCAN+SOC) used 59 vCPU-minutes.", "A calculation may also rest on runs that weren't added for it."]}}